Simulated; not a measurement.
{"formula": "TiCuSb", "space_group": "I4/mmm", "property": "magnetic ground state among collinear orders", "method": {"name": "r²SCAN", "program": "dft", "known_error": "On metals with no moment on V to Ni or in an f shell in our tests, it told rightly whether a magnet has a net moment or is an antiferromagnet in 4 of 7, gave moments to 7 of 18 that have no magnetic order, and made weak magnets' moments several times too large. Its competing phases and elements may have used any of our builds. Put on one zero, their energies agreed within 0.13 meV per atom in nine of ten, but about one magnetic run in fifty ended in another state."}, "notes": ["The values leave out spin–orbit coupling."], "structure": {"cell": {"a": 3.918, "c": 13.48}, "sites": [["Ti", "4e", 0, 0, 0.1574], ["Cu", "4c", 0, 0.5, 0], ["Sb", "4e", 0, 0, 0.36]], "relaxed_in": "r²SCAN", "starting_structure": "a calculated one from the Alexandria database"}, "values": {"magnetic_order": "none", "kind_of_order_is_decided_in_this_method": true, "net_moment_μB_per_formula_unit": 0.0}, "ground_state": {"method": "r²SCAN", "program": "dft", "energy_above_hull_meV_per_atom": 110}, "notes_on_the_results": {"notes": ["No lower state came from starting with parallel or opposed spins."]}}